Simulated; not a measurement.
{"formula": "TlYCrBr6", "space_group": "C2", "property": "magnetic ground state among collinear orders", "method": {"name": "r²SCAN+U+rVV10 (U = 1 eV on Cr)", "program": "dft", "known_error": "On oxides and halides with a U in our tests, it told rightly whether a magnet has a net moment or is an antiferromagnet in 158 of 184, missed measured ordered moments by 0.3 μB on average, and gave an order to 10 of 11 that really have none. Its competing phases and elements may have used any of our builds. Put on one zero, their energies agreed within 0.13 meV per atom in nine of ten, but about one magnetic run in fifty ended in another state."}, "notes": ["The moments are spins alone, and a site's is that within a sphere whose radius is about 0.4 of its atom's shortest bond.", "The values with spin–orbit coupling rest on a further run, with no atom moved and the spins started along c. All the others leave it out.", "In our tests on five chlorides and bromides, the gap in r²SCAN with a U was up to 1.5 eV too narrow.", "With a U, an order of the d orbitals can distort a crystal far more than it really does."], "caution": "Some of these results are doubtful; see the notes after them.", "structure": {"cell": {"a": 7.278, "b": 11.855, "c": 7.02, "beta": 93.42}, "sites": [["Tl", "2a", 0, 0, 0], ["Y", "2b", 0, 0.3302, 0.5], ["Cr", "2b", 0, 0.6707, 0.5], ["Br", "4c", 0.1233, 0.5156, 0.7267], ["Br", "4c", 0.1784, 0.8197, 0.7042], ["Br", "4c", 0.1897, 0.1897, 0.7512]], "relaxed_in": "r²SCAN+U+rVV10 (U = 1 eV on Cr)", "starting_structure": "a calculated one from the Alexandria database"}, "values": {"magnetic_order": "ferromagnetic", "kind_of_order_is_decided_in_this_method": false, "net_moment_μB_per_formula_unit": 4.0, "magnetisation_T": 0.15, "site_moments_μB": {"Cr": 3.58}, "with_spin_orbit": {"sizes_of_spin_moments_μB": {"Cr": 3.58}, "net_spin_moment_μB_per_formula_unit": 4.0}, "without_it_on_the_same_k_points": {"sizes_of_spin_moments_μB": {"Cr": 3.58}, "net_spin_moment_μB_per_formula_unit": 4.0}, "list_of_orders": [{"order": "parallel spins", "energy_meV_per_magnetic_atom": 0}, {"order": "spins opposed in none of the Cr–Cr pairs at 6.96 Å and all at 7.02 Å", "energy_meV_per_magnetic_atom": 0.3}, {"order": "spins opposed in half of the Cr–Cr pairs at 6.96 Å and none at 7.02 Å", "energy_meV_per_magnetic_atom": 0.4}, {"order": "spins opposed in all of the Cr–Cr pairs at 6.96 Å and none at 7.02 Å", "energy_meV_per_magnetic_atom": 0.8}]}, "ground_state": {"method": "r²SCAN+U+rVV10", "program": "dft", "energy_above_hull_meV_per_atom": 44}, "notes_on_the_results": {"notes": ["By their coarse meshes of k-points, the list's energies can be several meV off.", "The lowest orders that were compared lie within 1 meV per magnetic atom of each other, so in this method the crystal would order only below about 10 K, if at all, unless other pairs of spins couple more strongly.", "The crystal's relaxation began in space group P312 with 9 atoms in the primitive cell, and didn't keep that symmetry.", "The magnetic order is undecided, since the lowest states are too close to rank with confidence. One of them has opposed spins and no net moment, and the values are for another.", "This is the lowest state found from six collinear starts. The list's distances and energies, per Cr, are from rougher runs with fewer k-points, on the structure relaxed from parallel spins. With the full k-points, and relaxed only where that promised a gain, the best other state lies 0.2 meV per Cr higher. The gap depends on the order: in r²SCAN+U+rVV10 and on the same k-points, another state, with opposed spins and no net moment, has a gap that is 0.11 eV wider. The list leaves out further states, from +0.8 up.", "The electrons with a U may settle in several states, and this is the lowest that a search found in this cell. The orbitals with a U have less symmetry than the starting structure, and the atoms were free to follow. A run that starts from free atoms' orbitals, with high parallel spins, ends instead in a metal. That lies 19 meV per atom above the lowest state that a search of the orbitals finds, with both on a starting guess that a learned potential had relaxed and DFT hadn't."]}}